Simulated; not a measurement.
{"formula": "Sc5Pd6In", "space_group": "Immm", "property": "electric field gradients and quadrupole couplings", "method": {"name": "r²SCAN", "program": "our DFT code", "known_error": "In our tests on 74 crystals, 83 quadrupole couplings of various elements lay typically 10% from the measured ones, and within 25% four times in five, though small ones can be far off."}, "notes": ["The gradients are for atoms at rest. Vzz is the tensor's principal value of largest size. A coupling is the size of eQVzz/h, for the isotope's tabulated quadrupole moment Q (Stone, IAEA, INDC(NDS)-0833, 2021). A site's number counts its element's sites in the structure's order.", "Spin–orbit coupling is left out, which can move the gradients at and beside In. In our tests it moved some heavy elements' by next to nothing, and Bi's in Bi₂Se₃ by over half."], "caution": "Some of these results are doubtful; see the notes after them.", "structure": {"cell": {"a": 4.649, "b": 6.596, "c": 13.891}, "sites": [["Sc", "2a", 0, 0, 0], ["Sc", "4i", 0, 0, 0.3403], ["Sc", "4j", 0.5, 0, 0.1692], ["Pd", "4h", 0, 0.2688, 0.5], ["Pd", "8l", 0, 0.2425, 0.1714], ["In", "2d", 0.5, 0, 0.5]], "relaxed_in": "r²SCAN", "starting_structure": "a calculated one from the Alexandria database"}, "values": {"sites": {"Sc1": {"Vzz_1e21_V_per_m2": -2.44, "asymmetry": 0.19, "isotope": "45Sc", "quadrupole_coupling_size_MHz": 13.0, "highest_NQR_line_MHz": 2.77}, "Sc2": {"Vzz_1e21_V_per_m2": 0.93, "asymmetry": 0.11, "isotope": "45Sc", "quadrupole_coupling_size_MHz": 4.92, "highest_NQR_line_MHz": 1.05}, "Sc3": {"Vzz_1e21_V_per_m2": -0.15, "asymmetry": 0.18, "isotope": "45Sc", "quadrupole_coupling_size_MHz": 0.772, "highest_NQR_line_MHz": 0.165}, "Pd1": {"Vzz_1e21_V_per_m2": 5.58, "asymmetry": 0.02, "isotope": "105Pd", "quadrupole_coupling_size_MHz": 89.0, "highest_NQR_line_MHz": 26.7}, "Pd2": {"Vzz_1e21_V_per_m2": -2.55, "asymmetry": 0.53, "isotope": "105Pd", "quadrupole_coupling_size_MHz": 40.7, "highest_NQR_line_MHz": 11.6}, "In": {"Vzz_1e21_V_per_m2": 2.18, "asymmetry": 0.72, "Vzz_axis": "along b", "isotope": "115In", "quadrupole_coupling_size_MHz": 40.7, "highest_NQR_line_MHz": 6.49}}}, "ground_state": {"method": "r²SCAN", "program": "our DFT code", "energy_above_hull_meV_per_atom": 7, "magnetic_order": "none"}, "notes_on_the_results": {"notes": ["At In, a coarser mesh of k-points changes the gradient by 7%.", "By Löwdin's projections, In's p orbital along the axis of Vzz holds 0.86 electrons, and the two across it 0.91 each on average. These counts move charge from anions to cations, so they compare only between sites with like neighbours, and to about 0.03 electron. In our tests an imbalance of under 0.2 electron followed the gradient poorly.", "The gradient at Pd1 and Pd2 is what is left of large parts that cancel. In our repeats of gradients over 0.3 × 10²¹ V/m² that passed our other checks, our DFT code's and VASP's sizes differed by over a quarter at 3 of 36 sites of Pd and 12 of 55 of Pt.", "At Sc1, Sc2, Sc3, Pd1 and Pd2, a coarser mesh of k-points may change the gradient by up to a quarter, or by 0.04 × 10²¹ V/m² where it is small."]}, "run_times": {"this_property": ["Our DFT code, r²SCAN single point with electric field gradients, 2 runs (12 atoms): 8 s (432 k-points) and 18 s (960 k-points) on 16 vCPUs (AMD EPYC).", "Our DFT code, r²SCAN single point (12 atoms, 432 k-points): 15 s on 16 vCPUs (AMD EPYC).", "Together these used 11 vCPU-minutes."]}}